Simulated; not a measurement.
{"formula": "Mg4MnN4", "space_group": "P-1", "property": "altermagnetism and spin splitting", "method": {"name": "r²SCAN", "program": "dft", "known_error": "Its classing of a given order agreed with a second analysis for all 137 antiferromagnets in our tests, so it is as sure as the calculated order and structure."}, "notes": ["These values belong to the calculated collinear order, which may well not be the real one, and another order would have others.", "The remaining notes are on the crystal's structure and ground state.", "r²SCAN can choose the wrong magnetic order, or give one to a crystal that really has none."], "caution": "The crystal's structure or ground state is in some doubt; see the notes after the results.", "values": {"is_altermagnet": false, "largest_spin_moment_within_a_sphere_μB": 2.25}, "structure": {"cell": {"a": 5.278, "b": 5.355, "c": 8.112, "alpha": 73.09, "beta": 83.66, "gamma": 69.48}, "sites": [["Mg", "2i", 0.2159, 0.3405, 0.294], ["Mg", "2i", 0.2424, 0.5558, 0.9199], ["Mg", "2i", 0.2402, 0.9784, 0.0847], ["Mg", "2i", 0.2529, 0.752, 0.4947], ["Mn", "2i", 0.233, 0.1047, 0.7287], ["N", "2i", 0.0149, 0.2997, 0.879], ["N", "2i", 0.016, 0.9106, 0.6983], ["N", "2i", 0.3243, 0.327, 0.5333], ["N", "2i", 0.4906, 0.8051, 0.8892]], "relaxed_in": "r²SCAN", "starting_structure": "a calculated one from the Materials Project"}, "ground_state": {"method": "r²SCAN", "program": "dft", "energy_above_hull_meV_per_atom": 126, "magnetic_order": "antiferromagnetic"}, "notes_on_the_results": {"notes": ["In the calculated order, spins are opposed in all of the Mn–Mn pairs at 4.57 Å and in all at 4.83 Å. The real crystal's pattern can be another.", "It isn't an altermagnet, since an inversion takes one spin's atoms to the other's, which makes the two spins' bands the same at every k-point. None of the orders that were searched is one.", "The remaining notes are on the crystal's structure and ground state.", "Without a U, the gap in r²SCAN of a compound with moments on an open d shell can be several times too narrow."]}}